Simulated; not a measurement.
{"formula": "KI4Br", "space_group": "P-1", "property": "orbital make-up of the electronic states", "method": {"name": "r²SCAN+rVV10, with Löwdin's projections of the states", "program": "our DFT code", "known_error": "In our tests on 61 crystals, our DFT code and VASP agreed within 0.05 eV on a centre and 1 point on a share nine times in ten, but another choice of orbitals often changes a share by 10 to 60% of itself, and typically moves a centre by 0.1 eV, or by 0.3 for an early metal's d and 0.7 for a metal's p."}, "notes": ["Our DFT code projects the states on free atoms' orbitals, made orthogonal by Löwdin's method, and our own script averages over energy, so counts and shares are approximate.", "A shell's centre is the mean energy of the middle 80% of its filled states, over all its element's atoms, and its marks are the means around their 10% and 90% points. Its count includes its share of the bonds, so a formally empty shell has one too.", "Energies are from the valence-band top, and states are counted down to −17 eV. A shell may have gaps between its marks, so its centre is a mean and needn't be a level. Weight in a distant band can pull a mark far out, and the centre too.", "The shares of the highest filled and the lowest empty state are means over any states that are degenerate with them. Those within 0.3 eV can differ, since a flatter band nearby can outweigh that state.", "The rest of the states lies in shells that aren't named, such as most elements' outer s, or in no orbital, as between the atoms. Most metals' empty p shells aren't projected on, so their neighbours' counts and shares take in part of that weight.", "These states are calculated without spin–orbit coupling, which would split Br 4p and I 5p.", "The remaining notes are on the crystal's structure and ground state.", "The gap of a halide in r²SCAN+rVV10 is typically 25 to 35% too narrow, by our tests.", "With spin–orbit coupling a gap in r²SCAN+rVV10 is usually too narrow, so it needn't be nearer the real one than the gap without."], "caution": "The crystal's structure or ground state is in some doubt; see the notes after the results.", "structure": {"cell": {"a": 8.736, "b": 9.26, "c": 9.444, "alpha": 53.09, "beta": 56.33, "gamma": 72.52}, "sites": [["K", "2i", 0.2629, 0.5815, 0.2317], ["I", "2i", 0.1424, 0.1146, 0.6476], ["I", "2i", 0.0757, 0.7534, 0.5353], ["I", "2i", 0.338, 0.2825, 0.8425], ["I", "2i", 0.3037, 0.6088, 0.8204], ["Br", "2i", 0.3959, -0.0213, 0.8156]], "relaxed_in": "r²SCAN+rVV10", "starting_structure": "a calculated one from the Alexandria database"}, "values": {"filled_shells": {"K 3p": {"electrons_per_atom": 6.0, "centre_eV": -13.04, "lower_mark_eV": -13.2, "upper_mark_eV": -12.7}, "I 5p": {"electrons_per_atom": 5.1, "centre_eV": -1.64, "lower_mark_eV": -4.0, "upper_mark_eV": -0.2}, "Br 4p": {"electrons_per_atom": 5.4, "centre_eV": -1.87, "lower_mark_eV": -4.1, "upper_mark_eV": -0.6}}, "shares_within_0.3_eV_of_the_valence_band_top_percent": {"I 5p": 90, "Br 4p": 9, "the rest": 1}, "shares_within_0.3_eV_of_the_conduction_band_bottom_percent": {"I 5p": 80, "Br 4p": 13, "the rest": 7}, "shares_of_the_highest_filled_state_percent": {"I 5p": 95, "Br 4p": 5}, "shares_of_the_lowest_empty_state_percent": {"I 5p": 79, "Br 4p": 13, "the rest": 8}}, "ground_state": {"method": "r²SCAN+rVV10", "program": "our DFT code", "energy_above_hull_meV_per_atom": 72, "magnetic_order": "none"}, "notes_on_the_results": {"notes": ["The highest energy at which K 3p holds most of the states is −12.99 eV, and the next band begins 0.05 eV above that.", "The remaining notes are on the crystal's structure and ground state.", "The crystal's relaxation moved far from the starting structure.", "The crystal's strongest bonds, judged by their lengths, formed layers before its relaxation, and now form a three-dimensional network."]}, "run_times": {"this_property": ["Our DFT code, r²SCAN+rVV10 single point with density of states (12 atoms, 4×4×4 k-mesh, 8×8×8 k-mesh for the density of states): 2.5 min on 16 vCPUs (Intel Xeon)."]}}